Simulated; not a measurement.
{"formula": "C13H9ClN4OS", "space_group": "P-1", "property": "spin–orbit splittings at the band edges", "method": {"name": "r²SCAN with spin–orbit coupling", "program": "dft", "known_error": "In our tests on 11 semiconductors with no atom heavier than tellurium, r²SCAN's split-off energies were typically 5% under the measured ones (in Carrier and Wei, arXiv:cond-mat/0403409), while its gaps are usually too narrow, and its spin splittings have had only one test against measurement (Sakano et al., arXiv:1205.3005)."}, "notes": ["The bands, and so the gap, were made self-consistent with spin–orbit coupling, with no atom moved.", "The crystal has an inversion, which with time reversal keeps every level twofold, so no band's spins are split.", "Coordinates of k are in the reciprocal axes of the conventional cell.", "The remaining notes are on the crystal's structure and ground state.", "In a crystal of molecules, the gap in r²SCAN+rVV10 was typically 35 to 45% narrower than by G₀W₀ in our tests."], "values": {"r²SCAN_gap_without_the_coupling_eV": 2.73, "r²SCAN_gap_with_the_coupling_eV": 2.73, "valence_top_at": "Γ", "conduction_bottom_at": "zone-boundary point k = (0.5, 0, 0)", "valence_spin_splitting_meV": 0, "valence_spin_splitting_coefficient_α_eV_Å": 0, "conduction_spin_splitting_meV": 0, "conduction_spin_splitting_coefficient_α_eV_Å": 0}, "structure": {"cell": {"a": 6.167, "b": 7.824, "c": 13.912, "alpha": 85.85, "beta": 77.84, "gamma": 68.73}, "sites": [["C", "2i", 0.0399, 0.0628, 0.1293], ["C", "2i", 0.0388, 0.7202, 0.0101], ["C", "2i", 0.0541, 1.0102, 0.7851], ["C", "2i", 0.0578, 0.3952, 0.6298], ["C", "2i", 0.1179, 0.8083, 0.9219], ["C", "2i", 0.1615, 0.2289, 0.49], ["C", "2i", 0.195, 0.3425, 0.8693], ["C", "2i", 0.2887, 0.3893, 0.6233], ["C", "2i", 0.3618, 0.7611, 0.886], ["C", "2i", 0.3525, 0.4817, 0.6975], ["C", "2i", 0.3981, 0.2129, 0.4749], ["C", "2i", 0.4351, 0.8426, 0.7997], ["C", "2i", 0.4609, 0.2952, 0.544], ["H", "2i", 0.0815, 0.5322, 0.3097], ["H", "2i", 0.0633, 0.8903, 0.257], ["H", "2i", 0.2303, 0.0218, 0.1039], ["H", "2i", 0.2045, 0.6, 0.7319], ["H", "2i", 0.3571, 0.7123, 0.4631], ["H", "2i", 0.3766, 0.1926, 0.2308], ["H", "2i", 0.4896, 0.6608, 0.9235], ["H", "2i", 0.5013, 0.5246, 0.6642], ["H", "2i", 0.4746, 0.8619, 0.588], ["O", "2i", 0.1968, 0.2274, 0.9473], ["N", "2i", 0.0058, 0.6849, 0.4357], ["N", "2i", 0.0185, 0.5459, 0.1365], ["N", "2i", 0.1691, 0.5875, 0.0576], ["N", "2i", 0.2862, 0.9642, 0.7489], ["S", "2i", 0.4628, 0.3288, 0.7968], ["Cl", "2i", 0.0747, 0.1306, 0.4028]], "relaxed_in": "r²SCAN+rVV10", "starting_structure": "a measured one from the Crystallography Open Database"}, "ground_state": {"method": "r²SCAN+rVV10", "program": "dft", "energy_above_hull_meV_per_atom": 325, "magnetic_order": "none"}, "notes_on_the_results": {"notes": ["Without the coupling, neither edge is a threefold level that lies clear of the other bands, so no split-off energy is given.", "The remaining notes are on the crystal's structure and ground state.", "Its volume ends 7% smaller than in the measured structure from which it began. The calculation leaves out thermal and zero-point expansion."]}, "run_times": {"this_property": ["r²SCAN single point, 2 runs (58 atoms): 12 s (18 k-points) and 42 s (80 k-points) on 16 vCPUs (Intel Xeon).", "r²SCAN single point with band energies, 3 runs (58 atoms, 18 k-points): from 25 s (bands at 44 k-points) to 52 s (bands at 109 k-points) on 16 vCPUs (Intel Xeon), summing to 1.7 min.", "r²SCAN+SOC single point with band energies (58 atoms, 18 k-points, with a search for the band edges over many further k-points): 43 s on 16 vCPUs (Intel Xeon).", "Together these used 53 vCPU-minutes."]}}